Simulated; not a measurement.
{"formula": "Th2GeSe", "space_group": "R-3m", "property": "relaxed structure and formation energy", "method": {"name": "r²SCAN+rVV10", "program": "our DFT code"}, "notes": ["A learned potential took the relaxation's first steps, and DFT finished it. No distortion of lower symmetry was looked for, except any that an order of spins or orbitals brings, so the crystal may be unstable against one.", "The values with spin–orbit coupling rest on a further run, with no atom moved. All the others leave it out. In our tests on ThN and ThTe, the coupling raised the formation energy by 0.01 eV per atom in our DFT code, but by 0.06 and 0.03 in VASP.", "The hull is built from a list of measured and predicted phases of these elements, in the same method. Most of those were relaxed by a learned potential and then loosely by DFT, which in a few left the potential's cell as it was.", "In our tests the cohesive energies of Th to Cm missed by up to 1 eV per atom.", "The states at the Fermi level are averaged over about 0.1 eV.", "The formation energy is relative to fcc Th, diamond Ge and trigonal Se.", "Our list of phases has no other structure of this formula, so none was compared.", "Thorium has no stable isotope, so this crystal is radioactive."], "values": {"formation_energy_eV_per_atom": -1.399, "energy_above_hull_meV_per_atom": 0, "cohesive_energy_eV_per_atom": 6.27, "band_gap_eV": 0.0, "states_at_fermi_level_per_eV_per_atom": 0.62, "unenhanced_sommerfeld_coefficient_mJ_per_K2_per_mol_of_atoms": 1.47, "density_g_per_cm3": 9.4, "volume_Å3_per_atom": 27.2, "magnetic_order": "none", "formation_energy_with_spin_orbit_eV_per_atom": -1.395, "band_gap_with_spin_orbit_eV": 0.0, "states_at_fermi_level_with_spin_orbit_per_eV_per_atom": 0.6, "dimensions_of_bonding": 3, "is_polar": false, "nearest_neighbours_Å": {"Th–Ge": 2.96, "Th–Se": 3.05}, "neighbours": {"Th": "3 Ge at 2.96 Å and 3 Se at 3.05 Å", "Ge": "6 Th at 2.96 Å [octahedron]", "Se": "6 Th at 3.05 Å [SeTh₆ octahedron]"}, "lowest_mixture_of_other_formulas": [{"formula": "Th3GeSe2", "space_group": "C2/m", "share_of_atoms": 0.5, "formation_energy_eV_per_atom": -1.527, "structure_is_from": "Alexandria"}, {"formula": "Th3Ge2Se", "space_group": "Immm", "share_of_atoms": 0.5, "formation_energy_eV_per_atom": -1.26, "structure_is_by_analogy": true}], "energy_above_that_mixture_meV_per_atom": -6}, "structure": {"cell": {"a": 4.272, "c": 20.651}, "sites": [["Th", "6c", 0, 0, 0.2538], ["Ge", "3a", 0, 0, 0], ["Se", "3b", 0, 0, 0.5]], "relaxed_in": "r²SCAN+rVV10", "before_relaxation": {"source": "a calculated one from the Alexandria database", "space_group": "R-3m", "cell": {"a": 4.294, "c": 20.638}, "sites": [["Th", "6c", 0, 0, 0.253], ["Ge", "3a", 0, 0, 0], ["Se", "3b", 0, 0, 0.5]]}}, "notes_on_the_results": {"notes": ["Through its 3 Se, Th shares edges with 3 Th, and corners with 9 Th (Th–Se–Th 89 to 180°). That count leaves out Ge.", "The relaxed crystal is itself among the listed phases, one from Alexandria.", "No lower state came from starting with parallel or opposed spins."], "on_the_method": {"known_error": "On compounds with a large volume per atom in our tests, it missed measured formation enthalpies by 0.06 eV per atom and volumes by 1.7% on average. Its competing phases and elements may have used any of our builds. Put on one zero, their energies agreed within 0.13 meV per atom in nine of ten, but about one magnetic run in fifty ended in another state."}}, "run_times": {"relaxation_and_ground_state": ["The learned potential PET-MAD, first guess at the structure, which DFT may not use (4 atoms): 15 s on 4 vCPUs (AMD EPYC).", "Our DFT code, r²SCAN+rVV10 single point, 9 runs: from 3 s (4 atoms, 320 k-points, light settings) to 6 s (8 atoms, 169 k-points, spin-polarised, light settings) on 4 vCPUs (AMD EPYC), summing to 40 s.", "Our DFT code, r²SCAN+rVV10 single point, 2 runs (8 atoms, 160 k-points, spin-polarised, light settings): 9 to 18 s each on 16 vCPUs (Intel Xeon).", "Our DFT code, r²SCAN+rVV10 relaxation (4 atoms, 392 k-points, 5 steps): 8 s on 4 vCPUs (AMD EPYC).", "Our DFT code, r²SCAN+rVV10 relaxation (4 atoms, 2,048 k-points, 5 steps): 15 s on 16 vCPUs (Intel Xeon).", "Our DFT code, r²SCAN+rVV10 single point with band energies (4 atoms, 500 k-points, bands at 213 k-points): 7 s on 4 vCPUs (AMD EPYC).", "Our DFT code, r²SCAN+rVV10 single point with density of states (4 atoms, 1,372 k-points): 14 s on 4 vCPUs (AMD EPYC).", "Our DFT code, r²SCAN+rVV10+SOC single point with density of states (4 atoms, 1,372 k-points): 18 s on 16 vCPUs (Intel Xeon).", "Together these used 22 vCPU-minutes."]}}